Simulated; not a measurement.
{"formula": "YBi(PO4)2", "space_group": "I-4m2", "property": "infrared spectrum", "method": {"name": "r²SCAN, from the harmonic vibrations at Γ and the Born charges", "program": "dft", "known_error": "In our tests of r²SCAN on 200 measured infrared and Raman lines of 41 crystals, half of the frequencies were within 1.6% and nine in ten within 7%, soft ones worst, but no intensity was compared with a measurement."}, "notes": ["By symmetry, the optical modes are 4A1 + 2B1, seen in Raman spectra alone; 7B2 + 9E, seen in both Raman and infrared spectra; and 2A2, seen in neither.", "Only a few kinds of bond are examined in naming a mode's motion, so it may also stretch others.", "The lines are at their harmonic, transverse frequencies. Stability away from Γ wasn't calculated. Intensities are areas, averaged over directions and for a mole of the formula as it's written. A relative one has the largest as 100, and is null where symmetry forbids the line. Brackets give the direction of the field that is absorbed. Only the main shares of the kinetic energy are given.", "The values leave out spin–orbit coupling.", "The remaining notes are on the crystal's structure and ground state.", "With spin–orbit coupling a gap in r²SCAN is usually too narrow, so it needn't be nearer the real one than the gap without."], "values": {"infrared_active_lines": 16, "strongest_line_cm-1": 961, "its_intensity_km_per_mol": 4093, "total_intensity_km_per_mol": 11517, "highest_polar_longitudinal_frequency_cm-1": 1167, "lines": [{"frequency_cm-1": 100, "symmetry": "A2", "relative_intensity": null, "raman_active": false, "kinetic_energy": "O 100%", "motion": "turns PO₄ groups"}, {"frequency_cm-1": 119, "symmetry": "B2 (∥ c)", "relative_intensity": 4, "raman_active": true, "kinetic_energy": "Bi 51%, Y 31%"}, {"frequency_cm-1": 123, "symmetry": "E (⊥ c)", "relative_intensity": 4, "raman_active": true, "kinetic_energy": "Bi 47%, O 24%, Y 17%"}, {"frequency_cm-1": 143, "symmetry": "E (⊥ c)", "relative_intensity": 11, "raman_active": true, "kinetic_energy": "O 74%"}, {"frequency_cm-1": 199, "symmetry": "E (⊥ c)", "relative_intensity": 16, "raman_active": true, "kinetic_energy": "Y 60%, O 33%"}, {"frequency_cm-1": 211, "symmetry": "A2", "relative_intensity": null, "raman_active": false, "kinetic_energy": "O 100%", "motion": "turns PO₄ groups"}, {"frequency_cm-1": 233, "symmetry": "B2 (∥ c)", "relative_intensity": 23, "raman_active": true, "kinetic_energy": "O 63%, Y 17%, P 16%", "motion": "shifts PO₄ groups"}, {"frequency_cm-1": 268, "symmetry": "E (⊥ c)", "relative_intensity": 2, "raman_active": true, "kinetic_energy": "O 84%", "motion": "turns PO₄ groups"}, {"frequency_cm-1": 279, "symmetry": "B2 (∥ c)", "relative_intensity": 11, "raman_active": true, "kinetic_energy": "O 53%, Y 32%", "motion": "shifts PO₄ groups"}, {"frequency_cm-1": 298, "symmetry": "E (⊥ c)", "relative_intensity": 3, "raman_active": true, "kinetic_energy": "O 91%", "motion": "turns PO₄ groups"}, {"frequency_cm-1": 316, "symmetry": "B1", "relative_intensity": null, "raman_active": true, "kinetic_energy": "O 100%", "motion": "bends PO₄ groups"}, {"frequency_cm-1": 396, "symmetry": "B1", "relative_intensity": null, "raman_active": true, "kinetic_energy": "O 100%", "motion": "bends PO₄ groups"}, {"frequency_cm-1": 477, "symmetry": "A1", "relative_intensity": null, "raman_active": true, "kinetic_energy": "O 100%", "motion": "bends PO₄ groups"}, {"frequency_cm-1": 506, "symmetry": "E (⊥ c)", "relative_intensity": 7, "raman_active": true, "kinetic_energy": "O 74%, P 26%", "motion": "bends PO₄ groups"}, {"frequency_cm-1": 535, "symmetry": "A1", "relative_intensity": null, "raman_active": true, "kinetic_energy": "O 100%", "motion": "bends PO₄ groups"}, {"frequency_cm-1": 555, "symmetry": "E (⊥ c)", "relative_intensity": 0, "raman_active": true, "kinetic_energy": "O 80%, P 19%", "motion": "bends PO₄ groups"}, {"frequency_cm-1": 594, "symmetry": "B2 (∥ c)", "relative_intensity": 10, "raman_active": true, "kinetic_energy": "O 63%, P 36%", "motion": "bends PO₄ groups"}, {"frequency_cm-1": 631, "symmetry": "B2 (∥ c)", "relative_intensity": 3, "raman_active": true, "kinetic_energy": "O 68%, P 31%", "motion": "bends PO₄ groups"}, {"frequency_cm-1": 959, "symmetry": "A1", "relative_intensity": null, "raman_active": true, "kinetic_energy": "O 100%", "motion": "stretches P–O symmetrically"}, {"frequency_cm-1": 961, "symmetry": "E (⊥ c)", "relative_intensity": 100, "raman_active": true, "kinetic_energy": "O 56%, P 44%", "motion": "stretches P–O antisymmetrically"}, {"frequency_cm-1": 979, "symmetry": "A1", "relative_intensity": null, "raman_active": true, "kinetic_energy": "O 100%", "motion": "stretches P–O symmetrically"}, {"frequency_cm-1": 981, "symmetry": "E (⊥ c)", "relative_intensity": 18, "raman_active": true, "kinetic_energy": "O 57%, P 43%", "motion": "stretches P–O antisymmetrically"}, {"frequency_cm-1": 1010, "symmetry": "B2 (∥ c)", "relative_intensity": 41, "raman_active": true, "kinetic_energy": "O 56%, P 44%", "motion": "stretches P–O antisymmetrically"}, {"frequency_cm-1": 1055, "symmetry": "B2 (∥ c)", "relative_intensity": 29, "raman_active": true, "kinetic_energy": "O 58%, P 42%", "motion": "stretches P–O antisymmetrically"}]}, "structure": {"cell": {"a": 7.015, "c": 6.11}, "sites": [["Y", "2a", 0, 0, 0], ["Bi", "2c", 0, 0.5, 0.25], ["P", "2b", 0, 0, 0.5], ["P", "2d", 0, 0.5, 0.75], ["O", "8i", 0.1696, 0, 0.6606], ["O", "8i", 0.3247, 0, 0.0966]], "relaxed_in": "r²SCAN", "starting_structure": "a calculated one, made by putting other elements into a structure from the Materials Project or the Crystallography Open Database and relaxing it with the learned potential PET-OMat"}, "ground_state": {"method": "r²SCAN", "program": "dft", "energy_above_hull_meV_per_atom": 22, "magnetic_order": "none"}, "notes_on_the_results": {"notes": ["The Born charges, as means over directions and each element's atoms, are 3.98 for Y, 4.97 for Bi, 3.86 for P and −2.08 for O. A line's dipole needn't follow from the mean Born charges, since their principal values run from 2.98 to 4.99 for P and from −3.59 to −0.94 for O.", "The remaining notes are on the crystal's structure and ground state.", "Without spin–orbit coupling, a wide gap in r²SCAN of an oxide of Bi is typically within about 10% of the measured edge of absorption."]}, "run_times": {"this_property": ["r²SCAN DFPT Γ-point phonons, permittivity and Born charges with their ground state (12 atoms, 4×4×4 k-mesh, further k-points of its own for the field's response): 21 s on 16 vCPUs (AMD EPYC)."]}}